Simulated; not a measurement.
{"formula": "YSeS", "space_group": "Immm", "property": "orbital make-up of the electronic states", "method": {"name": "r²SCAN, with Löwdin's projections of the states", "program": "our DFT code", "known_error": "In our tests on 61 crystals, our DFT code and VASP agreed within 0.05 eV on a centre and 1 point on a share nine times in ten, but another choice of orbitals often changes a share by 10 to 60% of itself, and typically moves a centre by 0.1 eV, or by 0.3 for an early metal's d and 0.7 for a metal's p."}, "notes": ["Our DFT code projects the states on free atoms' orbitals, made orthogonal by Löwdin's method, and our own script averages over energy, so counts and shares are approximate.", "A shell's centre is the mean energy of the middle 80% of its filled states, over all its element's atoms, and its marks are the means around their 10% and 90% points. Its count includes its share of the bonds, so a formally empty shell has one too.", "Energies are from the valence-band top, and states are counted down to −17 eV. A shell may have gaps between its marks, so its centre is a mean and needn't be a level. Weight in a distant band can pull a mark far out, and the centre too.", "The shares of the highest filled and the lowest empty state are means over any states that are degenerate with them. Those within 0.3 eV can differ, since a flatter band nearby can outweigh that state.", "The rest of the states lies in shells that aren't named, such as most elements' outer s, or in no orbital, as between the atoms. Most metals' empty p shells aren't projected on, so their neighbours' counts and shares take in part of that weight.", "The d shell of Y is wide enough to take in part of the neighbours' states, so its weight in the filled states can be too high.", "These states are calculated without spin–orbit coupling, which would split Se 4p."], "structure": {"cell": {"a": 4.036, "b": 5.431, "c": 13.13}, "sites": [["Y", "4i", 0, 0, 0.3449], ["Se", "4g", 0, 0.2801, 0], ["S", "4j", 0.5, 0, 0.2116]], "relaxed_in": "r²SCAN", "starting_structure": "a calculated one from the Alexandria database"}, "values": {"filled_shells": {"Y 4d": {"electrons_per_atom": 1.8, "centre_eV": null, "lower_mark_eV": null, "upper_mark_eV": -0.8}, "Se 4p": {"electrons_per_atom": 4.4, "centre_eV": -2.69, "lower_mark_eV": null, "upper_mark_eV": -0.6}, "S 3p": {"electrons_per_atom": 4.7, "centre_eV": -1.91, "lower_mark_eV": -3.3, "upper_mark_eV": -0.7}}, "shares_within_0.3_eV_of_the_valence_band_top_percent": {"Se 4p": 65, "S 3p": 24, "Y 4d": 10, "the rest": 1}, "shares_within_0.3_eV_of_the_conduction_band_bottom_percent": {"Se 4p": 85, "Y 4d": 5, "S 3p": 1, "the rest": 9}, "shares_of_the_highest_filled_state_percent": {"Se 4p": 88, "Y 4d": 12}, "shares_of_the_lowest_empty_state_percent": {"Se 4p": 84, "Y 4d": 5, "S 3p": 1, "the rest": 10}}, "ground_state": {"method": "r²SCAN", "program": "our DFT code", "energy_above_hull_meV_per_atom": 16, "magnetic_order": "none"}, "notes_on_the_results": {"notes": ["Part of Y 4d lies far down, among the s bands, which pull its lower mark down to −11.5 eV, and can pull its centre too, which comes out at −3.23 eV, so neither is given as a value.", "Part of Se 4p lies far down, among the s bands, which pull its lower mark down to −5.1 eV, so that isn't given as a value.", "The remaining notes are on the crystal's structure and ground state.", "An estimate puts this formula's other structure higher. It rests on a stored DFT result in our DFT code's r²SCAN+rVV10, shifted by a fit to the scale of our DFT code's r²SCAN. Only the shift depends on a structure that a learned potential relaxed.", "At its size, the gap in r²SCAN is typically 20 to 40% too narrow, by our tests, and can be under half the real one."]}, "run_times": {"this_property": ["Our DFT code, r²SCAN single point with density of states (6 atoms, 8×8×8 k-mesh, 14×14×14 k-mesh for the density of states): 16 s on 16 vCPUs (AMD EPYC)."]}}